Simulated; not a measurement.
{"formula": "Pd9Cu2Sb", "space_group": "P4/mmm", "property": "Mössbauer parameters", "of": {"nucleus": "121Sb"}, "method": {"name": "r²SCAN", "program": "dft", "known_error": "In our tests its isomer shifts missed 16 measured ones by 0.5 mm/s on average, and its quadrupole couplings missed 83 measured ones of various elements, three of them Sb's, by 10% in the median."}, "notes": ["The parameters are for atoms at rest. Velocities are for the γ ray of 37.13 keV. The coupling is eQVzz, for the ground level's tabulated quadrupole moment Q of −543 mb (Stone, IAEA, INDC(NDS)-0833, 2021).", "The isomer shift is against InSb, from the density at the nucleus by a straight line that is fitted to the measured shifts of 16 sites. In our tests that line put InSb itself at +0.47 mm/s, and not at zero. How well it ranks similar crystals hasn't been tested.", "Spin–orbit coupling is left out, which can move the gradients at and beside Sb. In our tests it moved some heavy elements' by next to nothing, and Bi's in Bi₂Se₃ by over half."], "caution": "Some of these results are doubtful; see the notes after them.", "values": {"sites": {"Sb": {"isomer_shift_mm_per_s": 0.72, "quadrupole_coupling_mm_per_s": 0.8, "Vzz_1e21_V_per_m2": -1.83, "asymmetry": 0, "Vzz_axis": "along c"}}}, "structure": {"cell": {"a": 3.979, "c": 11.25}, "sites": [["Pd", "1a", 0, 0, 0], ["Pd", "2e", 0, 0.5, 0.5], ["Pd", "2g", 0, 0, 0.3386], ["Pd", "4i", 0, 0.5, 0.1755], ["Cu", "2h", 0.5, 0.5, 0.3409], ["Sb", "1c", 0.5, 0.5, 0]], "relaxed_in": "r²SCAN", "starting_structure": "a calculated one from the Alexandria database"}, "ground_state": {"method": "r²SCAN", "program": "dft", "energy_above_hull_meV_per_atom": 38, "magnetic_order": "none"}, "notes_on_the_results": {"notes": ["At Sb, a coarser mesh of k-points changes the quadrupole coupling by 0.08 mm/s.", "By Löwdin's projections, Sb's valence shell holds 1.60 s and 3.11 p electrons, of which the p orbital along the axis of Vzz holds 1.05 electrons, and the two across it 1.03 each on average. These counts move charge from anions to cations, so they compare only between sites with like neighbours, and to about 0.03 electron. In our tests an imbalance of under 0.2 electron followed the gradient poorly. In a few test crystals an s electron was worth about −19 mm/s of shift, and a p electron +1."]}, "run_times": {"this_property": ["r²SCAN single point with electric field gradients (12 atoms, 1,024 k-points): 23 s on 16 vCPUs (Intel Xeon).", "r²SCAN single point with electric field gradients (12 atoms, 486 k-points): 46 s on 4 vCPUs (Intel Xeon).", "r²SCAN single point (12 atoms, 486 k-points): 61 s on 4 vCPUs (Intel Xeon).", "Together these used 13 vCPU-minutes."]}}